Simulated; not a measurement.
{"formula": "SrGe2F6", "space_group": "C2/m", "property": "refractive index and optical absorption", "method": {"name": "r²SCAN+rVV10 by independent particles, moved to HSE06's gap, without excitons, local fields, phonons or spin–orbit coupling", "program": "dft", "known_error": "In our tests on 54 crystals with direct gaps over 1.2 eV, it missed the refractive index measured below the gap by 3% on average, while Abbe numbers were about a quarter too high, and absorption near the edge was often only half the measured."}, "notes": ["The onsets rest on HSE06's gap, which is too narrow in such halides, and leave out excitons, which lower a real edge and so take back part of that error. In our tests on five, that gap lay from 1.5 eV under the measured edge of absorption to 0.3 above it.", "Coordinates of k are in the reciprocal axes of the conventional cell.", "The remaining notes are on the crystal's structure and ground state.", "The gap of a halide in r²SCAN+rVV10 is typically 25 to 35% too narrow, by our tests."], "caution": "The crystal's structure or ground state is in some doubt; see the notes after the results.", "structure": {"cell": {"a": 9.861, "b": 6.725, "c": 4.412, "beta": 79.77}, "sites": [["Sr", "2a", 0, 0, 0], ["Ge", "4i", 0.3339, 0, 0.4411], ["F", "4i", 0.1417, 0, 0.4185], ["F", "8j", 0.1388, 0.3026, 0.8517]], "relaxed_in": "r²SCAN+rVV10", "starting_structure": "a calculated one from the Alexandria database"}, "values": {"refractive_index_at_long_wavelengths": 1.64, "electronic_permittivity": 2.68, "refractive_index_at_589_nm": 1.67, "refractive_index_at_589_nm_by_polarisation": {"along c": 1.59, "along b": 1.65, "perpendicular to the bc plane": 1.76}, "birefringence_at_long_wavelengths": 0.145, "birefringence_at_589_nm": 0.174, "abbe_number": 30, "onset_of_direct_absorption_at_1_per_μm_eV": 5.48, "onset_above_band_gap_eV": 0.51, "onset_of_direct_absorption_at_10_per_μm_eV": 5.48, "direct_absorption_at_589_nm_per_μm": 0, "efficiency_of_an_ideal_solar_cell_0.5_μm_thick_by_direct_absorption_percent": 0.0}, "ground_state": {"method": "r²SCAN+rVV10", "program": "dft", "energy_above_hull_meV_per_atom": 96, "magnetic_order": "none"}, "notes_on_the_results": {"notes": ["Every transition is moved up by 0.82 eV, which makes the least direct gap 5.48 eV, as in HSE06. The band gap in HSE06 is 4.98 eV, and without phonons nothing is absorbed between the two.", "The transition across r²SCAN+rVV10's least direct gap, at a point near k = (0.45, 0.02, 0.53), is allowed: its Kane energy 2|p|²/m is 1.84 eV, as a mean over polarisations.", "Some polarisation reaches 1 per μm at 5.48 eV, and at 5.57 eV all of them do, a spread of 0.08 eV. The first polarisation lies perpendicular to the bc plane and the last along c, 89° apart.", "Up to 12 eV, the mean ε₂, smoothed, has peaks of 4.6 at 5.7 eV, 1.7 at 6.6 eV, 3.0 at 7.6 eV and 2.1 at 10.4 eV.", "The remaining notes are on the crystal's structure and ground state.", "The crystal's relaxation moved far from the starting structure.", "The crystal's strongest bonds, judged by their lengths, formed layers before its relaxation, and now form a three-dimensional network."]}, "run_times": {"this_property": ["HSE06 single point with band energies (9 atoms, 45 k-points, bands at 8 k-points): 13 s on 16 vCPUs (AMD EPYC).", "r²SCAN+rVV10 single point with independent-particle optics, 2 runs (9 atoms, 135 k-points): 15 s (1 k-point for the optics, 24 empty bands) and 2.8 min (36 empty bands) on 4 vCPUs (AMD EPYC).", "Together these used 16 vCPU-minutes."]}}